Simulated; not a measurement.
{"formula": "AlAs", "space_group": "F-43m", "property": "a dopant's or impurity's charge states, levels and formation energy", "of": {"defect": "F on As's site"}, "series": ["Guests on As's site in AlAs (F-43m)", "F on As's site in different crystals"], "results": {"r²SCAN": {"method": {"name": "r²SCAN supercell at one k-point, searched from several starting structures in PBEsol, corrected for its size, and set against HSE06's band edges, with the energies of the states that are stable or nearly so from a larger supercell of 128 atoms", "program": "VASP 6.6.1 for the supercells and the alignment of the band edges, and our DFT code for the host's permittivities, gap in HSE06 and competing phases, with our own scripts for the search, the relaxations and the size correction", "known_error": "As it's run here, against 16 measured levels of s and p elements on a site (12 in Si or Ge), this method was 0.09 eV off on average, or 7% of the gap (34% at worst), where guessing mid-gap is 31% off. That passed our mark. It gave no value for 2 more. The tests of the method as it's run here weren't blind: the calculation, and our rules for which values count, were refined after results on those cases had been seen, though nothing was fitted to them. Formation energies were checked only for 8 interstitial 3d metals in Si, and were 0.43 eV (16%) from measured ones on average, and mostly too low.", "formation_energies": "They are VASP's, all raised by 0.02 eV, which is our DFT code's difference from it on single points at a charge of 0, each with its own elements. That is because VASP's PAW files here are lighter."}, "values": {"host_band_gap_in_HSE06_eV": 2.09, "stable_charges": [2, 0], "further_charges_may_be_stable": true, "transition_levels": [{"charges": "+2/0", "above_valence_band_eV": 0.86, "below_conduction_band_eV": 1.23}], "formation_energy_with_fermi_level_at_valence_band_top_eV": {"+2": 1.14, "+1": 2.05, "0": 2.87, "-1": 4.96, "-2": 7.16, "-3": 10.08}, "formation_energy_with_fermi_level_in_mid_gap_eV": 2.87, "growth_for_these_energies": {"favours_the_defect": "most", "chemical_potentials_from_elements_at_0_K_eV": {"F": -5.17, "As": -1.25}, "in_equilibrium_with": ["elemental Al", "solid AlF₃ from the Materials Project"]}, "capture_of_a_carrier": {"charge_before": 2, "captures": "electron", "zero_phonon_line_eV": 1.18, "relaxation_energy_eV": 0.4, "mean_phonon_energy_meV": 22, "huang_rhys_factor": 18.4, "classical_barrier_to_nonradiative_capture_eV": 0.38, "emission_peak_if_radiative_eV": 0.78, "emission_width_at_300_K_eV": 0.35}}, "bader_charges": {"method": "Bader's partition of r²SCAN's density in our DFT code, on VASP's structures and spins, in units of e. They are usually much smaller than formal charges.", "by_the_cell's_charge": {"+2": {"guest": -0.97, "atom_that_it_replaces": -2.11, "nearest_neighbours": [{"element": "Al", "count": 2, "mean_charge": 2.21, "in_the_perfect_crystal": 2.11}]}, "0": {"guest": -1.02, "atom_that_it_replaces": -2.11, "nearest_neighbours": [{"element": "Al", "count": 2, "mean_charge": 2.2, "in_the_perfect_crystal": 2.11}]}}}, "second_code": {"method": "Our DFT code repeated the stable states in r²SCAN as single points on VASP's structures and spins, with its own PAW files and its own energies of the elements. It then searched each for a lower electronic state, with the spin free and the atoms held. The structures, the band edges, any change in a larger supercell and any hydrogen-like estimate are taken from the first calculation, so those aren't checked.", "levels_above_valence_band": {"(+2/0)": {"VASP_eV": 0.86, "dft_eV": 0.86, "difference_as_percent_of_the_gap": 0.1}}, "formation_energy_from_the_elements_in_mid_gap": {"VASP_eV": -1.07, "dft_eV": -1.05, "difference_as_percent": 2.0}, "search_by_charge": {"+2": "It found no state more than 0.05 eV lower.", "0": "It found no state more than 0.05 eV lower."}}, "g0w0": {"method": "Our DFT code ran G₀W₀ from r²SCAN, without spin–orbit coupling, on the host's own cell, with a k-mesh of 4×4×4, and on the defect's closed shells, with the supercell's 54 sites and one k-point. A closed shell's quasiparticle gives the level with the atoms held, and our own code corrects that for the cell's size, taking its charge as a point. VASP's energy of the relaxation that follows is added where an electron leaves, and subtracted where one arrives. A level that takes several electrons at once is the mean of its steps. These levels weren't converged in the cell's size or checked against measurements, and a d or f level can depend strongly on the functional from which G₀W₀ starts.", "host's_gap_eV": 2.4, "levels": {"(+2/0)": {"r²SCAN's_level_as_percent_of_HSE06's_gap": 41, "G₀W₀'s_level_above_its_valence_band_eV": 1.01, "as_percent_of_its_gap": 42, "steps": [{"from_charge": 2, "to_charge": 1, "G₀W₀'s_level_with_the_atoms_held_eV": 1.49, "r²SCAN's_relaxation_energy_eV": 0.4, "change_in_a_larger_supercell_eV": 0.05}, {"from_charge": 0, "to_charge": 1, "G₀W₀'s_level_with_the_atoms_held_eV": 0.14, "r²SCAN's_relaxation_energy_eV": 0.8, "change_in_a_larger_supercell_eV": -0.06}]}}}}, "HSE06": {"method": {"name": "HSE06 supercell at one k-point, with the atoms relaxed from where r²SCAN left them after a search in PBEsol, and corrected for its size, with r²SCAN's changes of energy in a larger supercell of 128 atoms", "program": "Our DFT code, after the semilocal runs in VASP 6.6.1, with our own scripts for the search, the relaxations and the size correction", "known_error": "As it's run here, against 18 measured levels of s and p elements on a site (13 in Si or Ge), this method was 0.08 eV off on average, or 9% of the gap (36% at worst), and mostly too high, where guessing mid-gap is 32% off. That passed our mark. The tests of the method as it's run here weren't blind: the calculation, and our rules for which values count, were refined after results on those cases had been seen, though nothing was fitted to them."}, "values": {"host_band_gap_eV": 2.09, "stable_charges": [2, 0], "transition_levels": [{"charges": "+2/0", "above_valence_band_eV": 0.87, "below_conduction_band_eV": 1.22}]}}, "DD-RSH-CAM": {"method": {"name": "DD-RSH-CAM supercell at one k-point, with the atoms relaxed from where r²SCAN left them after a search in PBEsol, and corrected for its size, with r²SCAN's changes of energy in a larger supercell of 128 atoms", "program": "Our DFT code, after the semilocal runs in VASP 6.6.1, with our own scripts for the search, the relaxations and the size correction", "known_error": "As it's run here, against 16 measured levels of s and p elements on a site (13 in Si or Ge), this method was 0.10 eV off on average, or 10% of the gap (42% at worst), and mostly too high, where guessing mid-gap is 31% off. That passed our mark. It gave no value for 2 more. The tests of the method as it's run here weren't blind: the calculation, and our rules for which values count, were refined after results on those cases had been seen, though nothing was fitted to them."}, "values": {"host_band_gap_eV": 2.23, "stable_charges": [2, 0, -1, -2], "transition_levels": [{"charges": "+2/0", "above_valence_band_eV": 0.91, "below_conduction_band_eV": 1.32}, {"charges": "0/-1", "above_valence_band_eV": 2.18, "below_conduction_band_eV": 0.06}, {"charges": "-1/-2", "above_valence_band_eV": 2.21, "below_conduction_band_eV": 0.03}]}}}, "formation_energy_from_the_elements_in_mid_gap": {"about": "The guest comes from its element at 0 K, and any atom that it replaces returns to its own, so no compound limits their chemical potentials. The Fermi level is in the middle of HSE06's gap, and each method has its own lowest charge there. The elements have r²SCAN's structures and magnetic orders in each method, but for weak moments and moves worth under 0.05 eV, and any change that r²SCAN found in a larger supercell is added in each. Unless it's noted otherwise, the r²SCAN and rev-vdW-DF2 values are VASP's, shifted by our DFT code's difference from it on single points in r²SCAN. The HSE06 value comes from the same code and supercells as its levels, with no dispersion forces. The rev-vdW-DF2 value comes from single points in VASP on r²SCAN's structures and spins, at each charge within 0.5 eV of the lowest in r²SCAN. HSE06's and rev-vdW-DF2's formation energies haven't been checked against measurements.", "r²SCAN": {"program": "VASP, shifted towards our DFT code", "charge": 0, "energy_eV": -1.05}, "HSE06": {"program": "our DFT code", "charge": 0, "energy_eV": -0.93, "by_charge_with_fermi_level_at_valence_band_top_eV": {"+2": -2.66, "0": -0.93}}, "rev-vdW-DF2": {"program": "VASP, shifted towards our DFT code", "charge": 0, "energy_eV": -1.45}, "agreement": {"on_the_sign": "they agree", "spread_eV": 0.52, "spread_as_percent_of_the_mean_size": 45}}, "explaining_quantities": {"about": "These are for the first supercell, and the charges that came out stable, except those whose energy is only an estimate. Each functional relaxes from the last one's structure, and stops once it's predicted to gain under 8 meV more (16 in r²SCAN, after its first step), so distances may be a few hundredths of an Å off its own minimum, or still the last one's. One k-point can split bonds that should be equal, by as much as 6% for a soft centre in a narrow gap, and so a splitting of that size doesn't show a real distortion. A guest's move off its site may be false too. Orbitals are Kohn–Sham ones at the supercell's one k-point, which misses the band edges, and count from that functional's own valence-band top with no correction for the cell's charge, so they aren't transition levels. The nearest atoms needn't all be bonded.", "host_band_edges_on_r²SCAN's_structure_with_the_mean_potentials_aligned": {"r²SCAN": {"valence_band_top_eV": 0.0, "conduction_band_bottom_eV": 1.81}, "HSE06": {"valence_band_top_eV": -0.24, "conduction_band_bottom_eV": 1.85}}, "host_static_permittivity_in_r²SCAN_principal_values": [10.2, 10.2, 10.2], "r²SCAN": {"moments_and_shares": "within VASP's atomic spheres", "nearest_atoms_of_the_replaced_atom_Å": {"Al": [2.46, 2.46, 2.46, 2.46]}, "by_charge": {"+2": {"nearest_atoms_Å": {"Al": [1.92, 1.93], "As": [3.42, 3.42]}, "guest_off_its_site_Å": 0.92, "largest_move_of_a_host_atom_Å": 0.58, "the_cell's_moment_μB": 0, "highest_filled_orbital": {"eV": -0.2, "percent_on_the_guest": 0}, "lowest_empty_orbital": {"eV": 1.48, "percent_on_the_guest": 5}}, "0": {"nearest_atoms_Å": {"Al": [1.88, 1.9, 3.2, 3.2]}, "guest_off_its_site_Å": 1.27, "largest_move_of_a_host_atom_Å": 0.46, "the_cell's_moment_μB": 0, "highest_filled_orbital": {"eV": 0.08, "percent_on_the_guest": 5}, "lowest_empty_orbital": {"eV": 2.22, "percent_on_the_guest": 4}}}}, "HSE06": {"moments_and_shares": "Hirshfeld's and Voronoi's, in our DFT code", "nearest_atoms_of_the_replaced_atom_Å": {"Al": [2.46, 2.46, 2.46, 2.46]}, "by_charge": {"+2": {"nearest_atoms_Å": {"Al": [1.92, 1.93], "As": [3.42, 3.42]}, "guest_off_its_site_Å": 0.92, "largest_move_of_a_host_atom_Å": 0.62, "the_cell's_moment_μB": 0, "highest_filled_orbital": {"eV": -0.25, "percent_on_the_guest": 0}, "lowest_empty_orbital": {"eV": 1.93, "percent_on_the_guest": 9}}, "0": {"nearest_atoms_Å": {"Al": [1.87, 1.89, 3.19, 3.19]}, "guest_off_its_site_Å": 1.27, "largest_move_of_a_host_atom_Å": 0.47, "the_cell's_moment_μB": 0, "highest_filled_orbital": {"eV": 0.02, "percent_on_the_guest": 6}, "lowest_empty_orbital": {"eV": 2.52, "percent_on_the_guest": 3}}}}, "DD-RSH-CAM": {"moments_and_shares": "Hirshfeld's and Voronoi's, in our DFT code", "nearest_atoms_of_the_replaced_atom_Å": {"Al": [2.46, 2.46, 2.46, 2.46]}, "by_charge": {"+2": {"nearest_atoms_Å": {"Al": [1.91, 1.91], "As": [3.41, 3.42]}, "guest_off_its_site_Å": 0.92, "largest_move_of_a_host_atom_Å": 0.61, "the_cell's_moment_μB": 0, "highest_filled_orbital": {"percent_on_the_guest": 0}, "lowest_empty_orbital": {"eV": 2.05, "percent_on_the_guest": 9}}, "0": {"nearest_atoms_Å": {"Al": [1.86, 1.88, 3.19, 3.19]}, "guest_off_its_site_Å": 1.27, "largest_move_of_a_host_atom_Å": 0.46, "the_cell's_moment_μB": 0, "highest_filled_orbital": {"eV": 0.01, "percent_on_the_guest": 6}, "lowest_empty_orbital": {"eV": 2.66, "percent_on_the_guest": 3}}, "-1": {"nearest_atoms_Å": {"Al": [1.78, 1.92, 3.07], "As": [3.12]}, "guest_off_its_site_Å": 1.39, "largest_move_of_a_host_atom_Å": 0.64, "the_cell's_moment_μB": 1, "moment_on_the_guest_μB": 0.02, "highest_filled_orbital": {"eV": 1.09, "percent_on_the_guest": 3}, "lowest_empty_orbital": {"eV": 2.21, "percent_on_the_guest": 3}}, "-2": {"nearest_atoms_Å": {"Al": [1.74, 2.12, 2.94], "As": [3.05]}, "guest_off_its_site_Å": 1.38, "largest_move_of_a_host_atom_Å": 0.92, "the_cell's_moment_μB": 0, "highest_filled_orbital": {"eV": 1.07, "percent_on_the_guest": 2}, "lowest_empty_orbital": {"eV": 2.71, "percent_on_the_guest": 2}}}}}, "structure": {"host": {"relaxed_in": "r²SCAN", "relaxed_by": "our DFT code", "cell": {"a": 5.679}, "sites": [["Al", "4a", 0, 0, 0], ["As", "4c", 0.25, 0.25, 0.25]], "starting_structure": "a measured one from the Crystallography Open Database"}, "defect_in_r²SCAN": {"supercell_vectors_Å": [[-8.518, 0.0, 8.518], [0.0, 8.518, 8.518], [-8.518, 8.518, 0.0]], "the_16_nearest_atoms_from_the_guest_by_charge_Å": {"+2": [["Al", -1.28, -0.63, -1.28], ["Al", 1.29, -0.63, 1.29], ["As", 0.07, -1.94, -2.81], ["As", 2.82, -1.93, -0.06], ["As", -2.81, -1.94, 0.07], ["As", -0.06, -1.93, 2.82], ["Al", 1.74, 2.7, -1.73], ["Al", -1.73, 2.71, 1.74], ["As", -2.73, 0.86, -2.73], ["As", 2.73, 0.86, 2.73], ["Al", 1.45, -3.43, -1.44], ["Al", -1.44, -3.43, 1.45], ["As", -2.85, 0.91, 2.85], ["As", 2.85, 0.91, -2.85], ["Al", 1.41, -0.5, -4.28], ["Al", -4.28, -0.5, 1.41]], "0": [["Al", 1.3, -0.37, 1.3], ["Al", -1.32, -0.37, -1.32], ["Al", -1.12, 2.79, 1.09], ["Al", 1.09, 2.79, -1.12], ["As", 2.85, -1.64, -0.05], ["As", -0.05, -1.65, 2.85], ["As", 0.04, -1.64, -2.87], ["As", -2.87, -1.64, 0.04], ["Al", 1.44, -3.09, -1.46], ["Al", -1.46, -3.09, 1.44], ["As", 2.71, 1.18, 2.71], ["As", 2.68, 1.37, -2.7], ["As", -2.71, 1.37, 2.68], ["As", -2.74, 1.18, -2.74], ["Al", -1.44, -0.11, 4.19], ["Al", 4.19, -0.11, -1.44]]}}}, "notes": {"on all the methods": ["Charges from +2 to −4 were calculated, in a supercell of 54 atoms whose images lie 12.0 Å apart. There, at one mean-value k-point, away from Γ, VASP relaxed 85 defect structures with PBEsol, and then, with r²SCAN, the best at each charge that the defect held. A relaxation stops, often at its first step in the second functional, once it is predicted to gain under 4 meV more in the first or 8 meV in the second (16 after its first step), and that gain is counted. One that runs out of steps may have up to 50 meV left. The size correction (after Kumagai and Oba) uses a static permittivity of 10.3. Of the structures in PBEsol, 52 began from random distortions, at charges of +2, +1, 0, −1 and −2. Where PBEsol left other forms near the best there, the lowest few were relaxed in r²SCAN too. Last, eight in PBEsol began from the best structure of a nearby charge. That stage found no clearly lower state that is counted. Since the first supercell's size can decide between close structures, one more of them, at a charge of −1, was relaxed in r²SCAN in a larger one too. No clearly lower state came of that.", "Only the nearest neighbours are listed, so longer bonds may be left out.", "Every value leaves out spin–orbit coupling, which in r²SCAN narrows the host's gap by 0.09 eV (5%).", "The host was relaxed with its symmetry kept. On a coarser k-mesh that both codes took, VASP's gap with the supercell's PAW files differs from our DFT code's in HSE06 by +0.011 eV (+0.5%), and in DD-RSH-CAM by +0.055 eV (+2.5%). The conduction-band bottom is set by our DFT code's gap, so depths below it from VASP's cells would change by as much against VASP's own.", "DD-RSH-CAM's share of exact exchange comes from the electronic permittivity in r²SCAN, and wasn't made self-consistent. Fitted to the screening in the random-phase approximation on r²SCAN's bands, its inverse range is 1.19 Å⁻¹.", "The search can still miss a lower structure. In 91 settled defects of a random sample, twelve further random starting structures at each charge that they held lowered the least energy at some Fermi level by over 0.1 eV in 11, in r²SCAN's first supercell. The median of those falls was 0.4 eV (17% of the gap), and the largest 1.9 eV. Counting unstable charges too, 27 of 424 states fell by over 0.1 eV. This record's values include no such further random structures.", "To scale any error here, 0.1 eV is 4.8% of this crystal's gap in HSE06. The tests and other runs of ours that the methods' notes cite mostly used earlier builds of the programs."], "on r²SCAN": ["Aligned by the mean electrostatic potential, HSE06's valence-band top lies 0.24 eV below r²SCAN's, and its conduction-band bottom 0.05 eV above r²SCAN's, whose gap is 1.81 eV with the supercell's settings. Unless it is said below, a deep level stays put while those edges move, so its depth changes by that edge's shift.", "With r²SCAN, VASP also relaxed the states that are stable or nearly so in a larger supercell, of 128 atoms whose images lie 16.1 Å apart, and corrected them likewise. That changed their energies by 0.00 eV at +2, +0.06 eV at +1, −0.01 eV at 0, 0.00 eV at −1 and +0.12 eV at −2. The results include those changes, while the structures and the relaxation that follows a capture are the first cell's. Any other charge takes the change of the nearest one that was repeated. Counting from the valence-band top, the first cell alone gave (+2/+1) at 0.85 eV; (+1/0) at 0.88 eV; (0/−2) at 2.08 eV.", "The level (+2/0) takes more than one electron at once, but there the charge +1 lies 0.04 eV higher, so near that a negative U isn't shown. No negative state was found to be stable in the gap (though −1 misses by under 0.01 eV).", "At a charge of +2, it has 2 Al at 1.92 Å, where As had 4 Al at 2.46 Å (of which 2 Al are now 3.65 Å away), and lies 0.9 Å off the site. At a charge of 0, it has 2 Al at 1.89 Å, where As had 4 Al at 2.46 Å (of which 2 Al are now 3.20 Å away), and lies 1.3 Å off the site.", "At a charge of −2 it or the atoms near it can rearrange, but the best such structure that was found misses being stable by 0.11 eV where it comes nearest: it has 2 Al at 1.75 to 2.14 Å, where As had 4 Al at 2.46 Å (of which 2 Al are now 2.95 to 3.09 Å away), and lies 1.4 Å off the site, and one Al atom has moved 0.9 Å towards the defect's site.", "At a charge of +2 the defect can capture an electron from the conduction-band bottom, which frees 1.18 eV. The atoms then move, by 3.0 amu^½ Å in mass-weighted distance, and give 0.40 eV to phonons, so the emission peaks at 0.78 eV. Of that relaxation, 0.03 eV is the correction for the cell's size, mostly for the ions' polarisation beyond it. The motion and its forces are only those within the cell. By the forces that set off that motion, the phonons' mean energy is 22 meV, and so the Huang–Rhys factor is 18. That makes the band 0.22 eV wide at half its height in the cold, and 0.35 eV at 300 K. The two states' parabolas cross 0.38 eV up, which is the classical barrier to capture without light. Any error in HSE06's gap passes into these energies. This capture is at the level (+2/+1), 0.90 eV above the valence-band top and 1.18 eV below the conduction-band bottom. That isn't among the levels above, since the state at a charge of +1 misses being stable by 0.04 eV where it comes nearest. In that state, with one unpaired electron and 48% of the atoms' spin on two Al, it has 2 Al at 1.91 Å, where As had 4 Al at 2.46 Å (of which 2 Al are now 3.37 Å away), and lies 1.0 Å off the site. Stiff modes rule the phonons' mean energy, so the Huang–Rhys factor is a lower bound. In our tests of an earlier version of this method in GaN, emission peaks were 0.15 to 0.9 eV too low, or 4 to 26% of its gap.", "With the Fermi level at the valence-band top, the formation energy is 12.96 eV at a charge of −4. By these runs that charge is never stable, and in a larger cell the defect may not keep it.", "F₂ is taken as no richer than at 1000 K and 1 bar, and all else is at 0 K.", "The size correction reaches 1.7 eV in the first supercell, so the energy at a charge of −3 is less sure.", "The chemical potentials rest on energies at 0 K in r²SCAN, by our DFT code, of the elements, the host and any competing phases, each relaxed within its symmetry and searched for lower magnetic states in small cells. Those phases were picked from lists of known and predicted crystals by earlier calculations and learned potentials' estimates, so one may have been missed. Unmeasured cells that seem to be only the host with a little of the guest weren't counted."], "on HSE06": ["Our DFT code then relaxed the perfect cell and eight of the defect's structures in HSE06, on the same lattice. The perfect cell's atoms hardly moved. The valence-band top is the perfect cell's highest level, moved by HSE06's step from its k-point to the true top, and the gap of 2.1 eV is HSE06's by our DFT code.", "At each structure's end our DFT code searched for a lower electronic state, with the net spin free. The atoms were held in that search, so it can miss a state that is lower only once they have moved. For the states that count it found none more than 0.03 eV lower.", "With r²SCAN, VASP also relaxed the states that are stable or nearly so in a larger supercell, of 128 atoms whose images lie 16.1 Å apart, and corrected them likewise. That changed their energies by 0.00 eV at +2, +0.06 eV at +1, −0.01 eV at 0, 0.00 eV at −1 and +0.12 eV at −2. HSE06 wasn't run in that cell, and its energies at those charges are given the same changes. Any other charge takes the change of the nearest one that was repeated.", "As the Fermi level rises through the gap, the defect's charge goes from +2 to 0. (+2/0) lies 0.87 eV above the valence-band top and 1.22 eV below the conduction-band bottom. It takes more than one electron at once (negative U), and there the charge +1 lies 0.13 eV higher. No negative state was found to be stable in the gap (though the crossing (0/−1) lies only 0.03 eV inside the conduction band).", "Counting from the valence-band top, the study from r²SCAN's energies, in the same gap, has (+2/0) at 0.86 eV.", "At a charge of +2, it has 2 Al at 1.92 Å, where As had 4 Al at 2.46 Å (of which 2 Al are now 3.69 Å away), and lies 0.9 Å off the site. At a charge of 0, it has 2 Al at 1.88 Å, where As had 4 Al at 2.46 Å (of which 2 Al are now 3.19 Å away), and lies 1.3 Å off the site.", "At a charge of −2 it can rearrange, but the best such structure that was found misses being stable by 0.04 eV where it comes nearest: it has 2 Al at 1.75 to 2.13 Å, where As had 4 Al at 2.46 Å (of which 2 Al are now 2.94 to 3.10 Å away), and lies 1.4 Å off the site, and one Al atom has moved 0.9 Å towards the defect's site.", "The defect's own relaxation in HSE06 gained 0.01 eV at +2, 0.00 eV at +1, 0.01 eV at 0, 0.01 eV at −1, 0.01 eV at −2, 0.03 eV at −3 and 0.01 eV at −4.", "The following capture's numbers are only for information, and aren't settled, since one of its two states isn't counted as stable. At a charge of +2 the defect can capture an electron from the conduction-band bottom, which frees 1.09 eV. The atoms then move, by 3.4 amu^½ Å in mass-weighted distance, and give 0.43 eV to phonons, so the emission peaks at 0.66 eV. Of that relaxation, 0.03 eV is the correction for the cell's size, mostly for the ions' polarisation beyond it. The motion and its forces are only those within the cell. By the forces that set off that motion, the phonons' mean energy is 20 meV, and so the Huang–Rhys factor is 21. That makes the band 0.22 eV wide at half its height in the cold, and 0.36 eV at 300 K. The two states' parabolas cross 0.26 eV up, which is the classical barrier to capture without light. Any error in HSE06's gap passes into these energies. This capture is at the level (+2/+1), 1.00 eV above the valence-band top and 1.09 eV below the conduction-band bottom. That isn't among the levels above, since the state at a charge of +1 misses being stable by 0.13 eV where it comes nearest. In that state, with one unpaired electron and 51% of the atoms' spin on two Al, it has 2 Al at 1.91 Å, where As had 4 Al at 2.46 Å (of which 2 Al are now 3.37 Å away), and lies 1.0 Å off the site."], "on DD-RSH-CAM": ["Our DFT code then relaxed the perfect cell and eight of the defect's structures in DD-RSH-CAM, on the same lattice. The perfect cell's atoms hardly moved. The valence-band top is the perfect cell's highest level, moved by DD-RSH-CAM's step from its k-point to the true top, and the gap of 2.2 eV is DD-RSH-CAM's by our DFT code. DD-RSH-CAM's share of exact exchange falls from 100% at short range to 12% at long range, which is the inverse of the crystal's electronic permittivity, and is half way between at 0.4 Å.", "At each structure's end our DFT code searched for a lower electronic state, with the net spin free. The atoms were held in that search, so it can miss a state that is lower only once they have moved. For the states that count it found none more than 0.03 eV lower.", "With r²SCAN, VASP also relaxed the states that are stable or nearly so in a larger supercell, of 128 atoms whose images lie 16.1 Å apart, and corrected them likewise. That changed their energies by 0.00 eV at +2, +0.06 eV at +1, −0.01 eV at 0, 0.00 eV at −1 and +0.12 eV at −2. DD-RSH-CAM wasn't run in that cell, and its energies at those charges are given the same changes. Any other charge takes the change of the nearest one that was repeated.", "As the Fermi level rises through the gap, the defect's charge goes from +2 to 0, then −1, then −2. (+2/0) lies 0.91 eV above the valence-band top and 1.32 eV below the conduction-band bottom. It takes more than one electron at once (negative U), and there the charge +1 lies 0.11 eV higher. (0/−1) lies 2.18 eV above the valence-band top and 0.06 eV below the conduction-band bottom. (−1/−2) lies 2.21 eV above the valence-band top and 0.03 eV below the conduction-band bottom.", "Counting from the valence-band top, the study from r²SCAN's energies, in HSE06's gap of 2.1 eV, has (+2/0) at 0.86 eV. That puts (+2/0) 1.23 eV below HSE06's conduction-band bottom.", "At a charge of +2, it has 2 Al at 1.91 Å, where As had 4 Al at 2.46 Å (of which 2 Al are now 3.68 Å away), and lies 0.9 Å off the site. At a charge of 0, it has 2 Al at 1.87 Å, where As had 4 Al at 2.46 Å (of which 2 Al are now 3.19 Å away), and lies 1.3 Å off the site. At a charge of −1, with one unpaired electron and 51% of the atoms' spin on three Al, it has 2 Al at 1.78 to 1.92 Å, where As had 4 Al at 2.46 Å (of which 2 Al are now 3.07 to 3.21 Å away), and lies 1.4 Å off the site. At a charge of −2, it has 2 Al at 1.74 to 2.12 Å, where As had 4 Al at 2.46 Å (of which 2 Al are now 2.94 to 3.09 Å away), and lies 1.4 Å off the site, and one Al atom has moved 0.9 Å towards the defect's site.", "The defect's own relaxation in DD-RSH-CAM gained 0.01 eV at +2, 0.03 eV at +1, 0.03 eV at 0, 0.03 eV at −1, 0.02 eV at −2, 0.05 eV at −3 and 0.04 eV at −4.", "The following capture's numbers are only for information, and aren't settled, since one of its two states isn't counted as stable. At a charge of +2 the defect can capture an electron from the conduction-band bottom, which frees 1.21 eV. The atoms then move, by 3.3 amu^½ Å in mass-weighted distance, and give 0.44 eV to phonons, so the emission peaks at 0.77 eV. Of that relaxation, 0.03 eV is the correction for the cell's size, mostly for the ions' polarisation beyond it. The motion and its forces are only those within the cell. By the forces that set off that motion, the phonons' mean energy is 23 meV, and so the Huang–Rhys factor is 19. That makes the band 0.24 eV wide at half its height in the cold, and 0.37 eV at 300 K. The two states' parabolas cross 0.34 eV up, which is the classical barrier to capture without light. Any error in DD-RSH-CAM's gap passes into these energies. This capture is at the level (+2/+1), 1.02 eV above the valence-band top and 1.21 eV below the conduction-band bottom. That isn't among the levels above, since the state at a charge of +1 misses being stable by 0.11 eV where it comes nearest. In that state, with one unpaired electron and 50% of the atoms' spin on two Al, it has 2 Al at 1.87 Å, where As had 4 Al at 2.46 Å (of which 2 Al are now 3.40 Å away), and lies 1.0 Å off the site.", "That near the conduction-band bottom, and at so high a charge, (−1/−2) may not lie in the gap at all, given the error of the correction for the cell's size.", "The charge −1 is stable by only 0.01 eV, which is within this method's error, so it may not be stable at all."]}, "run_times": ["HSE06 single point, with a search for lower states, in our DFT code, 2 runs (54 atoms): 286 to 406 s each on 8 vCPUs (AMD EPYC, Intel Xeon).", "HSE06 relaxation, with a search for lower states, in our DFT code, 9 runs (54 atoms): 158 to 1,442 s each on 8 vCPUs (AMD EPYC, Intel Xeon).", "HSE06 band edges of the host in our DFT code (2 atoms): 30 s on 16 vCPUs (Intel Xeon).", "DD-RSH-CAM single point, with a search for lower states, in our DFT code, 2 runs (54 atoms): 448 to 617 s each on 8 vCPUs (AMD EPYC).", "DD-RSH-CAM relaxation, with a search for lower states, in our DFT code, 9 runs (54 atoms): 202 to 2,154 s each on 8 vCPUs (AMD EPYC, Intel Xeon).", "DD-RSH-CAM band edges of the host in our DFT code (2 atoms): 32 s on 16 vCPUs (Intel Xeon).", "HSE06 single point of a reference in our DFT code, 2 runs (2 atoms): 5 to 57 s each on 8 vCPUs (AMD EPYC).", "r²SCAN single point, with a search for lower states, in our DFT code, 3 runs (54 atoms): 53 to 131 s each on 8 vCPUs (Intel Xeon).", "r²SCAN single point of a reference in our DFT code, 2 runs (2 atoms): 5 to 6 s each on 8 vCPUs (AMD EPYC).", "G₀W₀ of the host in our DFT code (2 atoms): 15 s on 16 vCPUs (Intel Xeon).", "G₀W₀ of a doped supercell in our DFT code, 2 runs (54 atoms): 103 to 104 s each on 16 vCPUs (Intel Xeon)."]}